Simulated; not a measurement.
{"formula": "Sc4RuRh2Sn", "space_group": "R-3m", "property": "plasma frequency and Fermi velocity", "method": {"name": "r²SCAN", "program": "The DFT code and BoltzTraP2 26.3.1", "known_error": "In our tests on 28 metals, its plasma frequencies missed the measured ones by 13% in the median and were mostly too high, most of all in the magnets Fe and FeSn, at 1.7 and 2.6 times the measured."}, "notes": ["BoltzTraP2 interpolated the bands from 1030 irreducible k-points. The sums over the Fermi surface are at 300 K, without spin–orbit coupling. The plasma frequency is Drude's, unscreened. All electrons are taken to have one mean free path λ, which isn't calculated. Correlations that make electrons heavier are left out."], "structure": {"cell": {"a": 4.63, "c": 23.173}, "sites": [["Sc", "6c", 0, 0, 0.1155], ["Sc", "6c", 0, 0, 0.3693], ["Ru", "3a", 0, 0, 0], ["Rh", "6c", 0, 0, 0.2518], ["Sn", "3b", 0, 0, 0.5]], "relaxed_in": "r²SCAN", "starting_structure": "a calculated one from the Alexandria database"}, "values": {"plasma_frequency_eV": 4.1, "rms_fermi_velocity_1e5_m_per_s": 5.57, "resistivity_times_mean_free_path_1e-16_ohm_m2": 17.0, "lowest_plasma_frequency_eV": 3.85, "highest_plasma_frequency_eV": 4.22, "resistivity_times_mean_free_path_along_best_axis_1e-16_ohm_m2": 16.2, "resistivity_times_mean_free_path_along_worst_axis_1e-16_ohm_m2": 18.8}, "ground_state": {"method": "r²SCAN", "program": "dft", "energy_above_hull_meV_per_atom": 78, "magnetic_order": "none"}, "notes_on_the_results": {"notes": ["The plasma frequency is 4.22 eV in the ab plane and 3.85 along c, with a root mean square of 4.10. On their own k-mesh, these sums have 0.37 states per eV and atom at the Fermi level.", "The resistivity times λ is 16.2 × 10⁻¹⁶ Ω m² in the ab plane and 18.8 along c, with a harmonic mean of 17.0."]}, "run_times": {"this_property": ["r²SCAN single point with band energies, 2 runs (8 atoms, 338 k-points): 14 s (bands at 58 k-points) and 19 s (bands at 144 k-points) on 4 vCPUs (AMD EPYC).", "r²SCAN single point with band energies, 5 runs (8 atoms, 338 k-points): from 8 s to 28 s (both of those: bands at 320 k-points) on 16 vCPUs, summing to 74 s.", "BoltzTraP2, band interpolation and Boltzmann transport, 4 runs (8 atoms, 4 bands): from 4 s (58 irreducible k-points) to 8 s (1,030 irreducible k-points) on 4 vCPUs (AMD EPYC), summing to 22 s.", "Together these used 23 vCPU-minutes."]}}